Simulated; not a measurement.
{"formula": "LaBiS3", "space_group": "P2_1/m", "property": "Bader charges", "method": {"name": "r²SCAN+rVV10, with Bader's analysis of the density", "program": "our DFT code", "known_error": "In our tests on over 100 crystals, our DFT code's and VASP's mean charges of an element differed by 0.01 e in the median, and by about 0.3 e at most, in perchlorates, where our DFT code's match a calculation with all the electrons."}, "notes": ["Sites are numbered by element in the order of the structure's list, and are given only where an element's atoms differ by 0.05 e or more.", "A Bader charge is not an oxidation state: in a salt it's usually smaller, and in an alloy it also counts how the atoms share the space.", "Our own script averages the atoms' charges, and gives any maximum of the density on a bond between two like atoms of a non-metal or metalloid to those atoms.", "The values leave out spin–orbit coupling.", "The remaining notes are on the crystal's structure and ground state.", "Without spin–orbit coupling, the gap in r²SCAN+rVV10 of a compound of Pb, Bi or Po can be far wider than the real one, as it is in PbTe and Bi₂Te₃.", "With spin–orbit coupling a gap in r²SCAN+rVV10 is usually too narrow, so it needn't be nearer the real one than the gap without."], "structure": {"cell": {"a": 7.97, "b": 4.048, "c": 8.064, "beta": 93.27}, "sites": [["La", "2e", 0.1256, 0.25, 0.2798], ["Bi", "2e", 0.6529, 0.25, 0.1694], ["S", "2e", 0.1205, 0.25, 0.8942], ["S", "2e", 0.6108, 0.25, 0.8223], ["S", "2e", 0.8198, 0.25, 0.4729]], "relaxed_in": "r²SCAN+rVV10", "starting_structure": "a calculated one from the Alexandria database"}, "values": {"mean_charges_e": {"La": 1.92, "Bi": 1.39, "S": -1.1}, "charges_of_unlike_sites_e": {"S1": -1.07, "S2": -1.08, "S3": -1.15}, "mean_basin_volumes_Å3": {"La": 20.9, "Bi": 22.4, "S": 28.5}}, "ground_state": {"method": "r²SCAN+rVV10", "program": "our DFT code", "energy_above_hull_meV_per_atom": 45, "magnetic_order": "none"}, "notes_on_the_results": {"notes": ["The remaining notes are on the crystal's structure and ground state.", "The crystal lies 45 meV per atom above another structure of this formula, one built by analogy with a form of LaTmS₃, in space group P2_1/m too but with its atoms arranged differently."]}, "run_times": {"this_property": ["Our DFT code, r²SCAN+rVV10 single point with Bader charges (10 atoms, 168 k-points): 9 s on 16 vCPUs (AMD EPYC)."]}}